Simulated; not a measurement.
{"formula": "Ca3N2", "space_group": "Ia-3", "property": "spin–orbit splittings at the band edges", "method": {"name": "r²SCAN with spin–orbit coupling", "program": "dft", "known_error": "In our tests on 11 semiconductors with no atom heavier than tellurium, r²SCAN's split-off energies were typically 5% under the measured ones (in Carrier and Wei, arXiv:cond-mat/0403409), while its gaps are usually too narrow, and its spin splittings have had only one test against measurement (Sakano et al., arXiv:1205.3005)."}, "notes": ["The bands, and so the gap, were made self-consistent with spin–orbit coupling, with no atom moved.", "The crystal has an inversion, which with time reversal keeps every level twofold, so no band's spins are split.", "The remaining notes are on the crystal's structure and ground state.", "The gap in r²SCAN is typically 20 to 30% too narrow, by our tests."], "structure": {"cell": {"a": 11.402}, "sites": [["Ca", "48e", 0.096, 0.1396, 0.6326], ["N", "8a", 0, 0, 0], ["N", "24d", 0.2893, 0, 0.25]], "relaxed_in": "r²SCAN", "starting_structure": "a calculated one from the Materials Project"}, "values": {"r²SCAN_gap_without_the_coupling_eV": 1.54, "r²SCAN_gap_with_the_coupling_eV": 1.54, "valence_top_at": "H", "conduction_bottom_at": "Γ", "valence_spin_splitting_meV": 0, "valence_spin_splitting_coefficient_α_eV_Å": 0, "conduction_spin_splitting_meV": 0, "conduction_spin_splitting_coefficient_α_eV_Å": 0}, "measured": ["Measured: band gap 1.55 eV (α, anti-bixbyite)."], "ground_state": {"method": "r²SCAN", "program": "dft", "energy_above_hull_meV_per_atom": 0, "magnetic_order": "none"}, "notes_on_the_results": {"notes": ["Without the coupling, the valence edge at H is a threefold level. With it, the second pair of levels there lies 5.2 meV lower than the first, and the third 5.2 meV lower. The closest fit to one threefold level has a split-off energy of 5.2 meV. That doesn't count as a value, since without the coupling another level lies only 109 meV beyond it, and may be among those pairs.", "Without the coupling, the conduction edge isn't a threefold level that lies clear of the other bands, so it gets no split-off energy."]}, "run_times": {"this_property": ["r²SCAN+SOC single point with band energies (40 atoms, 3×3×3 k-mesh, with a search for the band edges over many further k-points): 34 s on 16 vCPUs (AMD EPYC)."]}}